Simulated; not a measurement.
{"series": "Core levels of the products of the adsorption of compounds of Zn on bare Cu(111)", "what_changes": "the ligands", "about": "These values are gathered from the members' own records, and the series may have further members that aren't given here. A pair of members is compared in the methods that have both. The methods disagree on it if two put it in opposite orders, each by more than any stated margin, and it's otherwise too close to tell if one is within that margin. Signs are counted likewise. A percentage is null where the mean size is within the margin. Agreement between methods doesn't show that they're right.", "quantities": [{"quantity": "Zn 2p3/2 binding energy from the Fermi level, in eV", "methods_and_checks": ["Plane-wave PAW DFT in VASP 6.6.1, as the difference of total energies with and without a core hole, corrected on a surface for the hole's periodic images. Each functional takes the same structure, which r²SCAN+rVV10 in our DFT code relaxed, mostly from a learned potential's proposal. Each element's binding energies are tied to one measured line, so the functionals' agreement on their size shows little, and it's their changes between members that test them. The runs have a frozen core, and on our test molecules r²SCAN's 2p shifts of Al, Si, P and S were on average 6 to 7% larger than all-electron PySCF's, by up to 0.6 eV, and some metals' were off by as large a share or more. A small shift whose initial- and final-state parts nearly cancel can be off by a larger one. A member with unlike atoms of an element gives the sort that its note names. Unless the quantity names an element, that atom can be of another element from one member to the next, as the one that binds comes first. Outside metals each face has its own zero, its vacuum level, so a change of binding energy between faces includes that of their potentials, and spectra wouldn't show it as it stands. Members can differ in their site and coverage, and their own records have the known errors."], "members": [{"member": "ZnCl2", "note": "2p3/2 of Zn in ClZn, bonded to Cl, and to 3 Cu of the surface; its sort is unchecked against measurements", "r²SCAN": 1021.4, "RPBE": 1021.42, "PBEsol": 1021.38}, {"member": "ZnMe2", "note": "2p3/2 of Zn in CH3Zn, bonded to C, and to 3 Cu of the surface; its sort is unchecked against measurements", "r²SCAN": 1021.25, "RPBE": 1021.29, "PBEsol": 1021.27}, {"member": "ZnEt2", "note": "2p3/2 of Zn in C2H5Zn, bonded to C, and to 3 Cu of the surface; its sort is unchecked against measurements", "r²SCAN": 1021.26, "RPBE": 1021.29, "PBEsol": 1021.26}], "agreement": {"margin": 0.1, "all methods": {"on_each_member's_sign": {"agree": 3, "disagree": 0}, "on_each_pair's_order": {"agree": 2, "disagree": 0, "too_close_to_tell": 1}}, "RPBE against r²SCAN": {"on_each_member's_sign": {"agree": 3, "disagree": 0}, "on_each_pair's_order": {"agree": 2, "disagree": 0, "too_close_to_tell": 1}, "mean_difference": 0.03, "mean_absolute_difference_as_percent_of_the_mean_size": 0.0, "mean_absolute_difference_in_changes_between_members_as_percent_of_their_mean_size": null}, "PBEsol against r²SCAN": {"on_each_member's_sign": {"agree": 3, "disagree": 0}, "on_each_pair's_order": {"agree": 2, "disagree": 0, "too_close_to_tell": 1}, "mean_difference": 0.0, "mean_absolute_difference_as_percent_of_the_mean_size": 0.0, "mean_absolute_difference_in_changes_between_members_as_percent_of_their_mean_size": null}}}, {"quantity": "shift of the named atom's line from the free molecule's, in eV", "methods_and_checks": ["Plane-wave PAW DFT in VASP 6.6.1, as the difference of total energies with and without a core hole, corrected on a surface for the hole's periodic images. Each functional takes the same structure, which r²SCAN+rVV10 in our DFT code relaxed, mostly from a learned potential's proposal. Each element's binding energies are tied to one measured line, so the functionals' agreement on their size shows little, and it's their changes between members that test them. The runs have a frozen core, and on our test molecules r²SCAN's 2p shifts of Al, Si, P and S were on average 6 to 7% larger than all-electron PySCF's, by up to 0.6 eV, and some metals' were off by as large a share or more. A small shift whose initial- and final-state parts nearly cancel can be off by a larger one. A member with unlike atoms of an element gives the sort that its note names. Unless the quantity names an element, that atom can be of another element from one member to the next, as the one that binds comes first. Outside metals each face has its own zero, its vacuum level, so a change of binding energy between faces includes that of their potentials, and spectra wouldn't show it as it stands. Members can differ in their site and coverage, and their own records have the known errors."], "members": [{"member": "ZnCl2", "note": "2p3/2 of Zn in ClZn, bonded to Cl, and to 3 Cu of the surface; counted from free ZnCl2's Zn bonded to 2 Cl; its sort is unchecked against measurements", "r²SCAN": -4.49, "RPBE": -4.5, "PBEsol": -4.34}, {"member": "ZnMe2", "note": "2p3/2 of Zn in CH3Zn, bonded to C, and to 3 Cu of the surface; counted from free ZnMe2's Zn bonded to 2 C; its sort is unchecked against measurements", "r²SCAN": -2.58, "RPBE": -2.66, "PBEsol": -2.47}, {"member": "ZnEt2", "note": "2p3/2 of Zn in C2H5Zn, bonded to C, and to 3 Cu of the surface; counted from free ZnEt2's Zn bonded to 2 C; its sort is unchecked against measurements", "r²SCAN": -2.31, "RPBE": -2.37, "PBEsol": -2.18}], "agreement": {"margin": 0.1, "all methods": {"on_each_member's_sign": {"agree": 3, "disagree": 0}, "on_each_pair's_order": {"agree": 3, "disagree": 0}}, "RPBE against r²SCAN": {"on_each_member's_sign": {"agree": 3, "disagree": 0}, "on_each_pair's_order": {"agree": 3, "disagree": 0}, "mean_difference": -0.05, "mean_absolute_difference_as_percent_of_the_mean_size": 1.6, "mean_absolute_difference_in_changes_between_members_as_percent_of_their_mean_size": 3.2}, "PBEsol against r²SCAN": {"on_each_member's_sign": {"agree": 3, "disagree": 0}, "on_each_pair's_order": {"agree": 3, "disagree": 0}, "mean_difference": 0.13, "mean_absolute_difference_as_percent_of_the_mean_size": 4.2, "mean_absolute_difference_in_changes_between_members_as_percent_of_their_mean_size": 1.8}}}, {"quantity": "shift from the substrate's own line, of a surface atom that the species has changed, in eV", "methods_and_checks": ["Plane-wave PAW DFT in VASP 6.6.1, as the difference of total energies with and without a core hole, corrected on a surface for the hole's periodic images. Each functional takes the same structure, which r²SCAN+rVV10 in our DFT code relaxed, mostly from a learned potential's proposal. Each element's binding energies are tied to one measured line, so the functionals' agreement on their size shows little, and it's their changes between members that test them. The runs have a frozen core, and on our test molecules r²SCAN's 2p shifts of Al, Si, P and S were on average 6 to 7% larger than all-electron PySCF's, by up to 0.6 eV, and some metals' were off by as large a share or more. A small shift whose initial- and final-state parts nearly cancel can be off by a larger one. A member with unlike atoms of an element gives the sort that its note names. Unless the quantity names an element, that atom can be of another element from one member to the next, as the one that binds comes first. Outside metals each face has its own zero, its vacuum level, so a change of binding energy between faces includes that of their potentials, and spectra wouldn't show it as it stands. Members can differ in their site and coverage, and their own records have the known errors."], "members": [{"member": "ZnCl2", "note": "2p3/2 of surface Cu bonded to 9 Cu, and to Cl of the species; its sort is unchecked against measurements", "r²SCAN": -0.24, "RPBE": -0.25, "PBEsol": -0.24}, {"member": "ZnMe2", "note": "2p3/2 of surface Cu bonded to 9 Cu, and to C of the species; its sort is unchecked against measurements", "r²SCAN": -0.18, "RPBE": -0.17, "PBEsol": -0.16}, {"member": "ZnEt2", "note": "2p3/2 of surface Cu bonded to 9 Cu, and to C of the species; its sort is unchecked against measurements", "r²SCAN": -0.18, "RPBE": -0.18, "PBEsol": -0.17}], "agreement": {"margin": 0.1, "all methods": {"on_each_member's_sign": {"agree": 3, "disagree": 0}, "on_each_pair's_order": {"agree": 0, "disagree": 0, "too_close_to_tell": 3}}, "RPBE against r²SCAN": {"on_each_member's_sign": {"agree": 3, "disagree": 0}, "on_each_pair's_order": {"agree": 0, "disagree": 0, "too_close_to_tell": 3}, "mean_difference": 0.0, "mean_absolute_difference_as_percent_of_the_mean_size": 3.3, "mean_absolute_difference_in_changes_between_members_as_percent_of_their_mean_size": null}, "PBEsol against r²SCAN": {"on_each_member's_sign": {"agree": 3, "disagree": 0}, "on_each_pair's_order": {"agree": 0, "disagree": 0, "too_close_to_tell": 3}, "mean_difference": 0.01, "mean_absolute_difference_as_percent_of_the_mean_size": 5.0, "mean_absolute_difference_in_changes_between_members_as_percent_of_their_mean_size": null}}}, {"quantity": "C 1s binding energy from the Fermi level, in eV", "methods_and_checks": ["Plane-wave PAW DFT in VASP 6.6.1, as the difference of total energies with and without a core hole, corrected on a surface for the hole's periodic images. Each functional takes the same structure, which r²SCAN+rVV10 in our DFT code relaxed, mostly from a learned potential's proposal. Each element's binding energies are tied to one measured line, so the functionals' agreement on their size shows little, and it's their changes between members that test them. The runs have a frozen core, and on our test molecules r²SCAN's 2p shifts of Al, Si, P and S were on average 6 to 7% larger than all-electron PySCF's, by up to 0.6 eV, and some metals' were off by as large a share or more. A small shift whose initial- and final-state parts nearly cancel can be off by a larger one. A member with unlike atoms of an element gives the sort that its note names. Unless the quantity names an element, that atom can be of another element from one member to the next, as the one that binds comes first. Outside metals each face has its own zero, its vacuum level, so a change of binding energy between faces includes that of their potentials, and spectra wouldn't show it as it stands. Members can differ in their site and coverage, and their own records have the known errors."], "members": [{"member": "ZnMe2", "note": "1s of C in CH3, bonded to 3 H, and to 3 Cu of the surface; its sort is unchecked against measurements", "r²SCAN": 283.59, "RPBE": 283.7, "PBEsol": 283.74}, {"member": "ZnEt2", "note": "1s of C in C2H5, bonded to 2 H and C, and to 3 Cu of the surface; its sort is unchecked against measurements", "r²SCAN": 283.66, "RPBE": 283.76, "PBEsol": 283.84}], "agreement": {"margin": 0.1, "all methods": {"on_each_member's_sign": {"agree": 2, "disagree": 0}, "on_each_pair's_order": {"agree": 0, "disagree": 0, "too_close_to_tell": 1}}, "RPBE against r²SCAN": {"on_each_member's_sign": {"agree": 2, "disagree": 0}, "on_each_pair's_order": {"agree": 0, "disagree": 0, "too_close_to_tell": 1}, "mean_difference": 0.105, "mean_absolute_difference_as_percent_of_the_mean_size": 0.0, "mean_absolute_difference_in_changes_between_members_as_percent_of_their_mean_size": null}, "PBEsol against r²SCAN": {"on_each_member's_sign": {"agree": 2, "disagree": 0}, "on_each_pair's_order": {"agree": 0, "disagree": 0, "too_close_to_tell": 1}, "mean_difference": 0.165, "mean_absolute_difference_as_percent_of_the_mean_size": 0.1, "mean_absolute_difference_in_changes_between_members_as_percent_of_their_mean_size": null}}}]}